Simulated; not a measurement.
{"formula": "Na2LaReN4", "space_group": "Pmn2_1", "property": "electric field gradients and quadrupole couplings", "method": {"name": "r²SCAN", "program": "dft", "known_error": "In our tests on 74 crystals, 83 quadrupole couplings of various elements lay typically 10% from the measured ones, and within 25% four times in five, though small ones can be far off."}, "notes": ["The gradients are for atoms at rest. Vzz is the tensor's principal value of largest size. A coupling is the size of eQVzz/h, for the isotope's tabulated quadrupole moment Q (Stone, IAEA, INDC(NDS)-0833, 2021). A site's number counts its element's sites in the structure's order. The gradients are calculated with harder PAW data than usual, which can change the gradients at elements other than Re by about a tenth.", "Spin–orbit coupling is left out, which can move the gradients at and beside Re. In our tests it moved some heavy elements' by next to nothing, and Bi's in Bi₂Se₃ by over half.", "The remaining notes are on the crystal's structure and ground state.", "The gap in r²SCAN is typically 20 to 30% too narrow, by our tests."], "values": {"sites": {"Na": {"Vzz_1e21_V_per_m2": -1.02, "asymmetry": 0.75, "isotope": "23Na", "quadrupole_coupling_size_MHz": 2.57, "highest_NQR_line_MHz": 1.4}, "La": {"Vzz_1e21_V_per_m2": -6.2, "asymmetry": 0.7, "isotope": "139La", "quadrupole_coupling_size_MHz": 30.9, "highest_NQR_line_MHz": 6.27}, "Re": {"Vzz_1e21_V_per_m2": 13.5, "asymmetry": 0.68, "Vzz_axis": "at 22° to its shortest bond (to N)", "isotope": "187Re", "quadrupole_coupling_size_MHz": 633, "highest_NQR_line_MHz": 176}, "N1": {"Vzz_1e21_V_per_m2": -1.23, "asymmetry": 0.73, "isotope": "14N", "quadrupole_coupling_size_MHz": 0.61, "highest_NQR_line_MHz": 0.568}, "N2": {"Vzz_1e21_V_per_m2": 0.36, "asymmetry": 0.43, "isotope": "14N", "quadrupole_coupling_size_MHz": 0.18, "highest_NQR_line_MHz": 0.154}, "N3": {"Vzz_1e21_V_per_m2": 0.83, "asymmetry": 0.56, "isotope": "14N", "quadrupole_coupling_size_MHz": 0.411, "highest_NQR_line_MHz": 0.366}}}, "structure": {"cell": {"a": 7.184, "b": 6.731, "c": 5.608}, "sites": [["Na", "4b", 0.2424, 0.1481, 0], ["La", "2a", 0, 0.3728, 0.4927], ["Re", "2a", 0, 0.6826, 0.0234], ["N", "2a", 0, 0.4175, 0.9546], ["N", "2a", 0, 0.6923, 0.3441], ["N", "4b", 0.2122, 0.8018, 0.9183]], "relaxed_in": "r²SCAN", "starting_structure": "a calculated one from the Alexandria database"}, "ground_state": {"method": "r²SCAN", "program": "dft", "energy_above_hull_meV_per_atom": 0, "magnetic_order": "none"}, "notes_on_the_results": {"notes": ["By Löwdin's projections, Re's d orbitals hold 5.05 electrons, and dxy + dx²−y² − (dxz + dyz)/2 − dz² is 0.00, with z along the axis of Vzz. These counts move charge from anions to cations, so they compare only between sites with like neighbours, and to about 0.03 electron. A positive imbalance makes Vzz more positive, but uneven p orbitals, which aren't counted, often outweigh it."]}, "run_times": {"this_property": ["r²SCAN single point with electric field gradients (16 atoms, 160 k-points, 800 eV cutoff): 63 s on 4 vCPUs (AMD EPYC).", "r²SCAN single point (16 atoms, 160 k-points): 29 s on 4 vCPUs (AMD EPYC).", "Together these used 6.1 vCPU-minutes."]}}